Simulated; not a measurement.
{"formula": "K2Au2P2Se6", "space_group": "C2/m", "property": "spin–orbit splittings at the band edges", "method": {"name": "r²SCAN with spin–orbit coupling", "program": "dft", "known_error": "In our tests on 11 semiconductors with no atom heavier than tellurium, r²SCAN's split-off energies were typically 5% under the measured ones (in Carrier and Wei, arXiv:cond-mat/0403409), while its gaps are usually too narrow, and its spin splittings have had only one test against measurement (Sakano et al., arXiv:1205.3005)."}, "notes": ["The bands, and so the gap, were made self-consistent with spin–orbit coupling, with no atom moved.", "The crystal has an inversion, which with time reversal keeps every level twofold, so no band's spins are split.", "Coordinates of k are in the reciprocal axes of the conventional cell.", "The remaining notes are on the crystal's structure and ground state.", "The gap in r²SCAN+rVV10 is typically 20 to 30% too narrow, by our tests."], "values": {"r²SCAN_gap_without_the_coupling_eV": 1.27, "r²SCAN_gap_with_the_coupling_eV": 1.24, "valence_top_at": "near k = (0.37, 0, −0.19)", "conduction_bottom_at": "near k = (0.37, 0, −0.53)", "valence_spin_splitting_meV": 0, "valence_spin_splitting_coefficient_α_eV_Å": 0, "conduction_spin_splitting_meV": 0, "conduction_spin_splitting_coefficient_α_eV_Å": 0}, "measured": ["Measured: band gap 1.93 eV (powder, 295 K, diffuse reflectance absorption edge)."], "structure": {"cell": {"a": 12.111, "b": 7.197, "c": 8.119, "beta": 115.47}, "sites": [["K", "4i", 0.2, 0, 0.7439], ["Au", "4g", 0, 0.2392, 0], ["P", "4i", 0.4767, 0, 0.3498], ["Se", "4i", 0.2822, 0, 0.1941], ["Se", "8j", 0.0759, 0.2463, 0.3283]], "relaxed_in": "r²SCAN+rVV10", "starting_structure": "a calculated one from the Materials Project"}, "ground_state": {"method": "r²SCAN+rVV10", "program": "dft", "energy_above_hull_meV_per_atom": 0, "magnetic_order": "none"}, "notes_on_the_results": {"notes": ["Without the coupling, neither edge is a threefold level that lies clear of the other bands, so no split-off energy is given."]}, "run_times": {"this_property": ["r²SCAN single point, 2 runs (12 atoms): 13 s (30 k-points) and 25 s (135 k-points) on 4 vCPUs (AMD EPYC).", "r²SCAN single point with band energies (12 atoms, 30 k-points, bands at 70 k-points): 10 s on 16 vCPUs (AMD EPYC).", "r²SCAN single point with band energies, 2 runs (12 atoms, 30 k-points): 14 s (bands at 34 k-points) and 17 s (bands at 30 k-points) on 4 vCPUs (AMD EPYC).", "r²SCAN+SOC single point with band energies (12 atoms, 30 k-points, with a search for the band edges over many further k-points): 23 s on 16 vCPUs (AMD EPYC).", "Together these used 13 vCPU-minutes."]}}